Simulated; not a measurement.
{"formula": "HfCrGa5", "space_group": "P4/mmm", "property": "electric field gradients and quadrupole couplings", "method": {"name": "r²SCAN", "program": "dft", "known_error": "In our tests on 74 crystals, none a known magnet or with a U, 83 quadrupole couplings lay typically 10% from the measured ones, but small ones can be far off, and in four salts with nearly degenerate d orbitals Fe's Mössbauer splittings were mostly 1.6 to 3 times too large."}, "notes": ["The gradients are for atoms at rest. Vzz is the tensor's principal value of largest size. A coupling is the size of eQVzz/h, for the isotope's tabulated quadrupole moment Q (Stone, IAEA, INDC(NDS)-0833, 2021). A site's number counts its element's sites in the structure's order.", "Spin–orbit coupling is left out, which can move the gradients at and beside Hf. In our tests it moved some heavy elements' by next to nothing, and Bi's in Bi₂Se₃ by over half.", "The gradients are those of the magnetic state, whose order, uneven filling of the orbitals or slight distortion can give a site a gradient or an asymmetry that the structure's symmetry forbids. Where it makes a site's atoms differ, the largest is given. An NQR line leaves out the hyperfine field of that order, which would split it.", "The remaining notes are on the crystal's structure and ground state.", "r²SCAN puts the magnetic metals Cr, Fe and Co too low in energy beside many of their compounds, so one that has been made can seem unstable, most of all where that element is among its competing phases.", "r²SCAN can give a metal moments that are too large, or that the real one lacks, and can choose the wrong order."], "caution": "Some of these results are doubtful; see the notes after them.", "structure": {"cell": {"a": 4.051, "c": 7.127}, "sites": [["Hf", "1a", 0, 0, 0], ["Cr", "1b", 0, 0, 0.5], ["Ga", "1c", 0.5, 0.5, 0], ["Ga", "4i", 0, 0.5, 0.2894]], "relaxed_in": "r²SCAN", "starting_structure": "a guess, made by putting other elements into a known structure and scaling its cell"}, "values": {"sites": {"Hf": {"Vzz_1e21_V_per_m2": -1.41, "asymmetry": 0.0, "isotope": "177Hf", "quadrupole_coupling_size_MHz": 115, "highest_NQR_line_MHz": 24.6}, "Cr": {"Vzz_1e21_V_per_m2": -0.25, "asymmetry": 0.0, "isotope": "53Cr", "quadrupole_coupling_size_MHz": 0.912, "highest_NQR_line_MHz": 0.456}, "Ga1": {"Vzz_1e21_V_per_m2": 7.26, "asymmetry": 0.0, "Vzz_axis": "along c", "isotope": "69Ga", "quadrupole_coupling_size_MHz": 30.0, "highest_NQR_line_MHz": 15.0}, "Ga2": {"Vzz_1e21_V_per_m2": 10.3, "asymmetry": 0.43, "Vzz_axis": "at right angles to c", "isotope": "69Ga", "quadrupole_coupling_size_MHz": 42.5, "highest_NQR_line_MHz": 21.9}}}, "ground_state": {"method": "r²SCAN", "program": "dft", "energy_above_hull_meV_per_atom": 57, "magnetic_order": "antiferromagnetic"}, "notes_on_the_results": {"notes": ["By Löwdin's projections, Ga1's p orbital along the axis of Vzz holds 0.60 electrons, and the two across it 0.76 each on average; Ga2's p orbital along the axis of Vzz holds 0.56 electrons, and the two across it 0.77 each on average. These counts move charge from anions to cations, so they compare only between sites with like neighbours, and to about 0.03 electron. In our tests such counts followed large changes of a gradient, but not always those of about 10%.", "At Hf and Cr, a coarser mesh of k-points may change the gradient by up to a quarter, or by 0.04 × 10²¹ V/m² where it is small.", "The remaining notes are on the crystal's structure and ground state.", "Against the structure on which the magnetic orders were first compared, the lowest one's relaxation strains the crystal by up to 2.4%."]}, "run_times": {"this_property": ["r²SCAN single point with electric field gradients, 2 runs (14 atoms, spin-polarised): 24 s (392 k-points) and 29 s (768 k-points) on 16 vCPUs (AMD EPYC).", "r²SCAN single point (14 atoms, 392 k-points, spin-polarised): 25 s on 16 vCPUs (AMD EPYC).", "Together these used 21 vCPU-minutes."]}}